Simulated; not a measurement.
{"formula": "Cr2TaO6", "space_group": "P-31m", "property": "electric field gradients and quadrupole couplings", "method": {"name": "r²SCAN+U (U = 1 eV on Cr)", "program": "dft", "known_error": "In our tests on 74 crystals, none a known magnet or with a U, 83 quadrupole couplings lay typically 10% from the measured ones, but small ones can be far off, and in four salts with nearly degenerate d orbitals Fe's Mössbauer splittings were mostly 1.6 to 3 times too large."}, "notes": ["The gradients are for atoms at rest. Vzz is the tensor's principal value of largest size. A coupling is the size of eQVzz/h, for the isotope's tabulated quadrupole moment Q (Stone, IAEA, INDC(NDS)-0833, 2021).", "Spin–orbit coupling is left out, which can move the gradients at and beside Ta. In our tests it moved some heavy elements' by next to nothing, and Bi's in Bi₂Se₃ by over half.", "The gradients are those of the magnetic state, whose order, uneven filling of the orbitals or slight distortion can give a site a gradient or an asymmetry that the structure's symmetry forbids. Where it makes a site's atoms differ, the largest is given. An NQR line leaves out the hyperfine field of that order, which would split it.", "The remaining notes are on the crystal's structure and ground state.", "r²SCAN+U can choose the wrong magnetic order, or give one to a crystal that really has none."], "caution": "Some of these results are doubtful; see the notes after them.", "structure": {"cell": {"a": 4.885, "c": 4.405}, "sites": [["Cr", "2c", "1/3", "2/3", 0], ["Ta", "1b", 0, 0, 0.5], ["O", "6k", 0.3352, 0, 0.2412]], "relaxed_in": "r²SCAN+U (U = 1 eV on Cr)", "starting_structure": "a calculated one from the Alexandria database"}, "values": {"sites": {"Cr": {"Vzz_1e21_V_per_m2": 1.61, "asymmetry": 0.0, "isotope": "53Cr", "quadrupole_coupling_size_MHz": 5.85, "highest_NQR_line_MHz": 2.93}, "Ta": {"Vzz_1e21_V_per_m2": -5.91, "asymmetry": 0.0, "isotope": "181Ta", "quadrupole_coupling_size_MHz": 453, "highest_NQR_line_MHz": 97.1}, "O": {"Vzz_1e21_V_per_m2": -4.16, "asymmetry": 0.3, "Vzz_axis": "at 87° to its shortest bond (to Cr)", "isotope": "17O", "quadrupole_coupling_size_MHz": 2.57, "highest_NQR_line_MHz": 0.759}}}, "ground_state": {"method": "r²SCAN+U", "program": "dft", "energy_above_hull_meV_per_atom": 50, "magnetic_order": "ferromagnetic"}, "notes_on_the_results": {"notes": ["By Löwdin's projections, O's p orbital along the axis of Vzz holds 1.70 electrons, and the two across it 1.63 each on average. These counts move charge from anions to cations, so they compare only between sites with like neighbours, and to about 0.03 electron. In our tests an imbalance of under 0.2 electron followed the gradient poorly.", "At Cr and Ta, a coarser mesh of k-points may change the gradient by up to a quarter, or by 0.04 × 10²¹ V/m² where it is small.", "The remaining notes are on the crystal's structure and ground state.", "The electrons with a U may settle in several states, and this is the lowest that a search found in this cell.", "The crystal comes out as a metal with its U, which suits insulators: a U favours moments, and an order of charges or orbitals that would open a gap can be missed."]}, "run_times": {"this_property": ["r²SCAN+U single point with electric field gradients, 2 runs (9 atoms, spin-polarised): 33 s (2,535 k-points) and 63 s (5,491 k-points) on 16 vCPUs (Intel Xeon).", "r²SCAN+U single point (9 atoms, 1,584 k-points, spin-polarised): 29 s on 16 vCPUs (Intel Xeon).", "Together these used 33 vCPU-minutes."]}}